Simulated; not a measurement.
{"formula": "Zr2Mo3Co", "space_group": "P6_3/mmc", "property": "orbital make-up of the electronic states", "method": {"name": "r²SCAN, with Löwdin's projections of the states", "program": "our DFT code", "known_error": "In our tests on 61 crystals, our DFT code and VASP agreed within 0.05 eV on a centre and 1 point on a share nine times in ten, but another choice of orbitals often changes a share by 10 to 60% of itself, and typically moves a centre by 0.1 eV, or by 0.3 for an early metal's d and 0.7 for a metal's p."}, "notes": ["Our DFT code projects the states on free atoms' orbitals, made orthogonal by Löwdin's method, and our own script averages over energy, so counts and shares are approximate.", "A shell's centre is the mean energy of the middle 80% of its filled states, over all its element's atoms, and its marks are the means around their 10% and 90% points. Its count includes its share of the bonds, so a formally empty shell has one too.", "Energies are from the Fermi level, and states are counted down to −12 eV, or −17 for Zr 4d and Mo 4d. A shell may have gaps between its marks, so its centre is a mean and needn't be a level. Weight in a distant band can pull a mark far out, and the centre too.", "Densities of states are of both spins, and are converged to about 5%, except beside narrow peaks and in dips. Those at the Fermi level are averaged over about 0.1 eV, so beside a steep edge they take in its tail.", "The rest of the states lies in shells that aren't named, such as most elements' outer s, or in no orbital, as between the atoms. Most metals' empty p shells aren't projected on, so their neighbours' counts and shares take in part of that weight.", "The remaining notes are on the crystal's structure and ground state.", "r²SCAN puts the magnetic metals Cr, Fe and Co too low in energy beside many of their compounds, so one that has been made can seem unstable, most of all where that element is among its competing phases.", "r²SCAN can give a metal moments that are too large, or that the real one lacks, and can choose the wrong order."], "caution": "The crystal's structure or ground state is in some doubt; see the notes after the results.", "structure": {"cell": {"a": 5.201, "c": 8.808}, "sites": [["Zr", "4f", "1/3", "2/3", 0.061], ["Mo", "6h", 0.832, 0.664, 0.25], ["Co", "2a", 0, 0, 0]], "relaxed_in": "r²SCAN", "starting_structure": "a calculated one from the Materials Project"}, "values": {"filled_shells": {"Zr 4d": {"electrons_per_atom": 2.9, "centre_eV": -1.82, "lower_mark_eV": -3.8, "upper_mark_eV": -0.4}, "Mo 4d": {"electrons_per_atom": 5.3, "centre_eV": -2.3, "lower_mark_eV": -4.1, "upper_mark_eV": -0.7}, "Co 3d": {"electrons_per_atom": 7.7, "centre_eV": -2.27, "lower_mark_eV": -3.7, "upper_mark_eV": -0.7}}, "states_at_the_fermi_level_per_eV_per_atom": 0.81, "mean_states_per_eV_per_atom_in_ranges_from_the_fermi_level": {"−1.5 to 0 eV": 1.22, "−0.3 to 0 eV": 0.89, "0 to 0.3 eV": 0.74, "0 to 1.5 eV": 0.79}, "shares_at_the_fermi_level_percent": {"Mo 4d": 41, "Zr 4d": 31, "Co 3d": 18, "the rest": 10}, "states_at_the_fermi_level_per_eV_per_atom_of_its_element": {"Zr 4d": 0.75, "Mo 4d": 0.67, "Co 3d": 0.88}}, "ground_state": {"method": "r²SCAN", "program": "our DFT code", "energy_above_hull_meV_per_atom": 76, "magnetic_order": "antiferromagnetic"}, "notes_on_the_results": {"notes": ["Within 1.5 eV of the Fermi level the density of states, per eV and atom and averaged over about 0.1 eV, is highest (1.68) at −1.40 eV. Within 1.5 eV of the Fermi level it is lowest (0.40) at +1.35 eV.", "The remaining notes are on the crystal's structure and ground state.", "Learned potentials relaxed some other structures of this formula and put them higher, and DFT didn't calculate them, so one may still be lower.", "A non-collinear magnetic order, of which none was calculated, is likely to be lower.", "In its magnetic order, a distortion strains the crystal by up to 0.4%, which is averaged out in the structure that is given."]}, "run_times": {"this_property": ["Our DFT code, r²SCAN single point with density of states (24 atoms, 112 k-points, 832-point k-mesh for the density of states, spin-polarised): 3.2 min on 16 vCPUs (AMD EPYC)."]}}